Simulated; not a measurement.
{"formula": "Cs2K2B10O17", "space_group": "C2/c", "property": "band gap under pressure", "method": {"name": "r²SCAN, from cells of slightly less and more volume with the shape and atoms relaxed, at 0 K", "program": "dft", "known_error": "In our tests of r²SCAN on nine mostly stiff crystals without moments, the gap's dE/d ln V was on average 1.0 eV from the measured one and its dE/dP 7 meV per GPa, though a soft crystal's error per GPa can be many times that."}, "notes": ["The remaining notes are on the crystal's structure and ground state.", "The gap in r²SCAN is typically 20 to 30% too narrow, by our tests."], "structure": {"cell": {"a": 22.741, "b": 6.627, "c": 11.321, "beta": 103}, "sites": [["Cs", "8f", 0.058, 0.1916, 0.0954], ["K", "8f", 0.2292, 0.0801, 0.1728], ["B", "8f", 0.0519, 0.3189, 0.7342], ["B", "8f", 0.1362, 0.3171, 0.6294], ["B", "8f", 0.1458, 0.1513, 0.8377], ["B", "8f", 0.1525, 0.2084, 0.4262], ["B", "8f", 0.1681, 0.4422, 0.9855], ["O", "4e", 0, 0.5853, 0.25], ["O", "8f", 0.0731, 0.366, 0.6347], ["O", "8f", 0.0794, 0.1837, 0.8193], ["O", "8f", 0.1343, 0.168, 0.5297], ["O", "8f", 0.1584, 0.0677, 0.343], ["O", "8f", 0.1643, 0.491, 0.1006], ["O", "8f", 0.1666, 0.4066, 0.3997], ["O", "8f", 0.1694, 0.2337, 0.7406], ["O", "8f", 0.1743, 0.2454, 0.9563]], "relaxed_in": "r²SCAN", "starting_structure": "a measured one from the Crystallography Open Database"}, "values": {"gap_slope_with_pressure_meV_per_GPa": 183, "gap_slope_with_log_volume_eV": -4.97, "least_direct_gap_slope_with_log_volume_eV": -5.07, "hydrostatic_bulk_modulus_GPa": 27.1}, "ground_state": {"method": "r²SCAN", "program": "dft", "energy_above_hull_meV_per_atom": 1, "band_gap_eV": 5.26, "magnetic_order": "none"}, "notes_on_the_results": {"notes": ["With 2% less and more volume (steps of 0.02 in ln V), and the shape and atoms relaxed, the pressure changes by +0.58 and −0.50 GPa, which is a bulk modulus of 27.1 GPa. Each 1% of volume changes a by 0.52%, b by 0.12% and c by 0.19%, and the angles too.", "The r²SCAN gap changes by +100 meV when squeezed and by −99 meV when stretched, so dE/d ln V is −4.97 eV and dE/dP is 183.2 meV per GPa.", "The least direct gap changes by +102 meV when squeezed and by −101 meV when stretched, so its dE/d ln V is −5.07 eV and its dE/dP is 186.7 meV per GPa."]}, "run_times": {"this_property": ["r²SCAN relaxation in a fixed cell, 9 runs (62 atoms, 60 k-points): from 52 s (6 steps) to 2.1 min (7 steps) on 16 vCPUs, summing to 14 min.", "r²SCAN single point with band energies, 3 runs (62 atoms, 12 k-points): from 18 s to 25 s (both of those: bands at 17 k-points) on 16 vCPUs (Intel Xeon), summing to 68 s.", "Together these used 3.9 vCPU-hours."]}}